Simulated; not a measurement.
{"formula": "Cu3Mn(PO4)4", "space_group": "Pm", "property": "relaxed structure and formation energy", "method": {"name": "r²SCAN+U (U = 3 eV on Cu and 1.7 eV on Mn)", "program": "dft", "known_error": "On oxides, oxysalts and halides of mono- and divalent Cu in our tests, each left out of the fit of its elements' energies, it missed measured formation enthalpies by 0.02 eV per atom on average. Its competing phases and elements may have used any of our builds. Put on one zero, their energies agreed within 0.13 meV per atom in nine of ten, but about one magnetic run in fifty ended in another state."}, "notes": ["DFT took every step of the relaxation. No distortion of lower symmetry was looked for, except any that an order of spins or orbitals brings, so the crystal may be unstable against one.", "The hull is built from a list of measured and predicted phases of these elements, in the same method. Most of those were relaxed by a learned potential and then loosely by DFT, which in a few left the potential's cell as it was.", "The energies of the metals with a U, and of O₂, F₂ and Cl₂, each have a shift that is fitted to measured formation enthalpies.", "A label such as Cu1 counts that element's sites, in the structure's order.", "The formation energy is relative to Cu's fitted energy, Mn's fitted energy, black P (measured enthalpies usually start from red P or else from white P, which lies higher) and O₂'s fitted energy.", "In our tests on ten oxides and oxychlorides of divalent Cu, the gap in r²SCAN with a U missed measured ones by 0.4 eV on average, and was from 1.0 too narrow to 0.4 too wide.", "r²SCAN+U can choose the wrong magnetic order, or give one to a crystal that really has none.", "Where Cu is beyond divalent, the gap and the moments can be false: r²SCAN with a U gave both to LaCuO₃, whose films are paramagnetic metals (Wang et al., arXiv:2504.07369, 2025)."], "caution": "Some of these results are doubtful; see the notes after them.", "structure": {"cell": {"a": 4.693, "b": 5.702, "c": 9.595, "beta": 90.88}, "sites": [["Cu", "1a", 0, 0, 0], ["Cu", "1a", 0.3664, 0, 0.501], ["Cu", "1b", 0.5034, 0.5, 0.9581], ["Mn", "1b", 0.8896, 0.5, 0.4519], ["P", "1a", 0.5484, 0, 0.8171], ["P", "1a", 0.8468, 0, 0.3129], ["P", "1b", 0.0568, 0.5, 0.1397], ["P", "1b", 0.3217, 0.5, 0.6355], ["O", "1a", 0.1664, 0, 0.3317], ["O", "1a", 0.2305, 0, 0.8401], ["O", "1a", 0.6033, 0, 0.6626], ["O", "1a", 0.7658, 0, 0.1587], ["O", "1b", 0.1276, 0.5, 0.2968], ["O", "1b", 0.2766, 0.5, 0.7904], ["O", "1b", 0.6375, 0.5, 0.6032], ["O", "1b", 0.7376, 0.5, 0.1205], ["O", "2c", 0.2113, 0.2924, 0.0655], ["O", "2c", 0.1525, 0.2978, 0.5599], ["O", "2c", 0.7104, 0.2081, 0.8917], ["O", "2c", 0.7035, 0.2168, 0.3862]], "relaxed_in": "r²SCAN+U (U = 3 eV on Cu and 1.7 eV on Mn)", "before_relaxation": {"source": "a calculated one from the Materials Project", "space_group": "Pm", "cell": {"a": 4.883, "b": 5.941, "c": 9.749, "beta": 90.94}, "sites": [["Cu", "1a", 0, 0, 0], ["Cu", "1a", 0.3318, 0, 0.5043], ["Cu", "1b", 0.5033, 0.5, 0.9325], ["Mn", "1b", 0.8677, 0.5, 0.4299], ["P", "1a", 0.5066, 0, 0.815], ["P", "1a", 0.8454, 0, 0.3117], ["P", "1b", 0.0215, 0.5, 0.1167], ["P", "1b", 0.3464, 0.5, 0.6187], ["O", "1a", 0.1612, 0, 0.3317], ["O", "1a", 0.1944, 0, 0.8341], ["O", "1a", 0.5602, 0, 0.6587], ["O", "1a", 0.7819, 0, 0.1556], ["O", "1b", 0.0915, 0.5, 0.2722], ["O", "1b", 0.2813, 0.5, 0.7729], ["O", "1b", 0.655, 0.5, 0.5945], ["O", "1b", 0.7066, 0.5, 0.1001], ["O", "2c", 0.1675, 0.2976, 0.0446], ["O", "2c", 0.1881, 0.3006, 0.545], ["O", "2c", 0.6628, 0.2021, 0.8847], ["O", "2c", 0.7043, 0.2051, 0.3817]]}}, "values": {"formation_energy_eV_per_atom": -1.791, "energy_above_hull_meV_per_atom": 112, "band_gap_eV": 0.15, "gap_is_direct": false, "least_direct_gap_eV": 0.4, "density_g_per_cm3": 4.04, "volume_Å3_per_atom": 10.7, "magnetic_order": "ferrimagnetic", "kind_of_order_is_decided_in_this_method": false, "net_moment_μB_per_formula_unit": 4.0, "dimensions_of_bonding": 3, "is_polar": true, "nearest_neighbours_Å": {"P–O": 1.5, "Cu–O": 1.86, "Mn–O": 1.87}, "neighbours": {"Cu1 and Cu3": "6 O at 1.89 to 2.09 Å [CuO₆ octahedron, uneven bonds, angles 69 to 110°]", "Cu2": "6 O at 1.86 to 2.30 Å [CuO₆ octahedron, uneven bonds, angles 65 to 111°]", "Mn": "6 O at 1.87 to 1.97 Å [MnO₆ octahedron, angles 72 to 113°]", "P1, P2, P3 and P4": "4 O at 1.50 to 1.58 Å", "O1, O2, O3, O4, O6 and O8": "1 P at 1.50 to 1.52 Å and 1 Cu at 1.86 to 1.92 Å (P–O–Cu 126 to 138°)", "O5 and O7": "1 P at 1.52 to 1.54 Å and 1 Mn at 1.87 to 1.89 Å (P–O–Mn 131 to 141°)", "O9 and O11": "1 P at 1.57 to 1.58 Å and 2 Cu at 2.03 to 2.09 Å", "O10 and O12": "1 P at 1.57 to 1.58 Å, 1 Mn at 1.94 to 1.97 Å and 1 Cu at 2.06 to 2.30 Å"}, "shortest_distances_of_other_pairs_Å": {"Cu–Mn": 3.65, "Cu–Cu": 3.7}, "lowest_mixture_of_other_formulas": [{"formula": "Cu2P2O7", "space_group": "C2/c", "share_of_atoms": 0.688, "formation_energy_eV_per_atom": -1.918, "structure_is_from": "the Materials Project"}, {"formula": "MnPO4", "space_group": "P2_1/c", "share_of_atoms": 0.25, "formation_energy_eV_per_atom": -2.34, "structure_is_by_analogy": true}, {"formula": "O2", "share_of_atoms": 0.062}], "energy_above_that_mixture_meV_per_atom": 112}, "notes_on_the_results": {"notes": ["Through their 6 O, Cu1 and Cu3 each share an edge with 1 P, and corners with 4 Cu (Cu–O–Cu 129°) and 4 P. Through its 6 O, Cu2 shares an edge with 1 P, and corners with 4 Mn and 4 P. Through its 6 O, Mn shares an edge with 1 P, and corners with 4 Cu and 4 P. Through its 4 O, each P shares edges with 0 to 1 Cu and 0 to 1 Mn, and corners with 2 to 4 Cu and 0 to 2 Mn.", "Started from a learned potential's guess instead, DFT ends with 24 of the 24 atoms over 0.15 Å from the places that are given, by up to 0.51 Å for Cu, in a cell that is strained by up to 7%, and with other spins. That is 262 meV higher for all 24 atoms together, or 11 meV per atom.", "Another structure of this formula, one from Alexandria in space group Pm too but 15% larger in volume, lies 11 meV per atom above the crystal.", "The magnetic order is undecided, since the lowest states are too close to rank with confidence.", "Occupations of the d shells' natural orbitals, out of 1 for each spin, with U = 3 eV on Cu and 1.7 eV on Mn: Cu1, majority 0.99 × 3, 0.98, 0.97 and minority 1.00 × 2, 0.99, 0.64, 0.45; Cu2, majority 1.00, 0.99 × 2, 0.98 × 2 and minority 1.00 × 2, 0.99 × 2, 0.27; Cu3, majority 0.99 × 3, 0.98 × 2 and minority 1.00 × 2, 0.99, 0.68, 0.41; Mn, majority 0.99 × 3, 0.54, 0.46 and minority 0.28, 0.27, 0.13 × 2, 0.11.", "The electrons with a U may settle in several states, and this is the lowest that a search found in this cell.", "The band gap runs from the top of the valence bands at the zone-boundary point k = (0.5, 0, 0) in the minority spin to the bottom of the conduction bands at the zone-boundary point k = (0, 0.5, 0) in the other. The least direct gap within one spin lies at the zone-boundary point k = (0.5, 0.5, 0). Here k is in the reciprocal axes of the conventional cell."]}, "run_times": {"relaxation_and_ground_state": ["The learned potential PET-OMat, first guess at the structure, which DFT may not use (24 atoms): 15 s on 4 vCPUs (AMD EPYC).", "r²SCAN+U single point, 88 runs: from 13 s (24 atoms, 108 k-points, light settings) to 3.1 min (48 atoms, 196 k-points, spin-polarised) on 16 vCPUs (AMD EPYC), summing to 62 min.", "r²SCAN+U single point, 10 runs (24 atoms, spin-polarised): from 22 s (16 k-points, light settings) to 56 s (36 k-points) on 4 vCPUs (AMD EPYC), summing to 5.2 min.", "r²SCAN+U search for the lowest filling of the orbitals, 4 runs (24 atoms, spin-polarised, light settings): from 34 s to 1.7 min (both of those: 12 k-points) on 4 vCPUs (AMD EPYC), summing to 3.9 min.", "r²SCAN+U relaxation, 15 runs (spin-polarised): from 55 s (24 atoms, 48 k-points, 9 steps) to 7.4 min (48 atoms, 75 k-points, 12 steps) on 16 vCPUs (AMD EPYC), summing to 48 min.", "r²SCAN+U single point, 2 runs (48 atoms, 36 k-points, spin-polarised, light settings): 3.1 to 5.0 min each on 16 vCPUs (AMD EPYC).", "r²SCAN+U single point with band energies, 2 runs (24 atoms, 392 k-points, spin-polarised): 78 s (bands at 40 k-points) and 91 s (bands at 160 k-points) on 16 vCPUs (AMD EPYC).", "Together these used 33 vCPU-hours."]}}